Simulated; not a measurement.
{"formula": "CaAg6Au6", "space_group": "Immm", "property": "Mössbauer parameters", "of": {"nucleus": "197Au"}, "method": {"name": "r²SCAN", "program": "dft", "known_error": "Those of linear gold(I) were 11 to 38% too small, and those of square-planar gold(III) up to 1.9 mm/s off, most of all where the measured one is near zero."}, "notes": ["Spin–orbit coupling is left out, which can move the gradients at and beside Au. In our tests it moved some heavy elements' by next to nothing, and Bi's in Bi₂Se₃ by over half."], "values": {"sites": {"Au1": {"isomer_shift_mm_per_s": null, "quadrupole_splitting_mm_per_s": -2.78, "Vzz_1e21_V_per_m2": -26.1, "asymmetry": 0.21, "Vzz_axis": "along b"}, "Au2": {"isomer_shift_mm_per_s": null, "quadrupole_splitting_mm_per_s": -2.45, "Vzz_1e21_V_per_m2": -22.5, "asymmetry": 0.4, "Vzz_axis": "at 27° to its shortest bond (to Au)"}}}, "structure": {"cell": {"a": 5.485, "b": 9.506, "c": 9.537}, "sites": [["Ca", "2a", 0, 0, 0], ["Ag", "4g", 0, 0.3534, 0], ["Ag", "4h", 0, 0.2815, 0.5], ["Ag", "4i", 0, 0, 0.3539], ["Au", "4j", 0.5, 0, 0.2106], ["Au", "8k", 0.25, 0.25, 0.25]], "relaxed_in": "r²SCAN", "starting_structure": "a calculated one from the Alexandria database"}, "ground_state": {"method": "r²SCAN", "program": "dft", "energy_above_hull_meV_per_atom": 50, "magnetic_order": "none"}, "notes_on_the_results": {"notes": ["The parameters are for atoms at rest. Velocities are for the γ ray of 77.3 keV. The splitting has the sign of eQVzz, for the ground level's tabulated quadrupole moment Q of +547 mb (Stone, IAEA, INDC(NDS)-0833, 2021). A site's number counts its element's sites in the structure's order.", "At Au1 the isomer shift comes out as +1.70 mm/s.", "At Au2 the isomer shift comes out as +1.45 mm/s.", "By Löwdin's projections in the DFT code, Au1's d orbitals hold 9.76 electrons, and dxy + dx²−y² − (dxz + dyz)/2 − dz² is +0.04, with z along the axis of Vzz; Au2's d orbitals hold 9.76 electrons, and dxy + dx²−y² − (dxz + dyz)/2 − dz² is +0.04, with z along the axis of Vzz. These counts move charge from anions to cations, so they compare only between sites with like neighbours, and to about 0.03 electron. A positive imbalance makes Vzz more positive, but uneven p orbitals, which aren't counted, often outweigh it.", "The isomer shift is against a source in Pt, from the density at the nucleus by a straight line that is fitted to the measured shifts of 12 sites. It misses those by nearly a fifth of their range, so the shift isn't given as a value."]}, "run_times": {"this_property": ["r²SCAN single point with electric field gradients (13 atoms, 768 k-points): 4.7 min on 4 vCPUs (Intel Xeon).", "r²SCAN single point with electric field gradients on a coarser k-mesh as a check (13 atoms, 360 k-points): 82 s on 4 vCPUs (Intel Xeon).", "r²SCAN single point (13 atoms, 360 k-points): 27 s on 16 vCPUs (Intel Xeon).", "Together these used 31 vCPU-minutes."]}}